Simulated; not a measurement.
{"material": "amorphous SiO₂/largely crystalline HfO₂ with an oxide layer of 75% Nd and 25% Dy", "family": "dipole layers between amorphous silica and largely crystalline hafnia", "design": {"dopant": "Dy", "codopant": "Nd", "share": 75}, "added_cations_1e14_per_cm2": {"Dy": 1.81, "Nd": 5.44}, "method": "Learned potentials made this structure. NEP89 quenched the two films, and PET-MAD relaxed them, and then, with every mass set to 25 u, melted the middle of the stack at 5000 K, held it at 3200 K for 4.5 ps, cooled it to 1400 K in 9 ps and then to 100 K, and relaxed it. r²SCAN in our DFT code at 500 eV (PAW, Γ point, dipole correction) then relaxed it for up to 12 steps, towards 0.12 eV/Å. Atoms tagged 0 stayed where the potentials put them, and those tagged 2 moved as one body. The undoped stacks' and crystalline oxides' values were calculated beforehand in our DFT code, with the same PAW files. A threshold shift is the vacuum step of a blank, which is the same stack with a layer of HfO₂, less this stack's. The learned potential is poor for open 4f shells, so it melted Y in place of Dy, and only the DFT relaxation tells the two apart. There Dy is trivalent, with its 4f electrons held in the core, so their levels are left out of the gap. The learned potential is poor for open 4f shells, so it melted La in place of Nd, and only the DFT relaxation tells the two apart. There Nd is trivalent, with its 4f electrons held in the core, so their levels are left out of the gap.", "check_against_measurements": "This method missed its check: for six elements, differences between mean shifts were 0.32 V off, where 0.25 was allowed and predicting no change gives 0.44. That supports a large change's direction, and not its size. The other quantities are unchecked. Measured with Dy alone, in other stacks: about −0.25 V from a 1 nm cap, of which an unknown share reached the interface (Van Elshocht et al., Journal of Vacuum Science and Technology B 27, 209, 2009). No measured shift was compared for Nd.", "limits": "There is no silicon channel, gate metal or fixed charge, and the layer was put at the interface by hand. The potentials have no explicit long-range electrostatics. PET-MAD's energies favour large dipoles more than r²SCAN's do, so it probably exaggerates differences between layers. The slab's free faces can set its gap. The melt's height is fixed by an assumed volume for each oxide, which the added thickness mostly repeats.", "note": "This is one small glass. Its step scatters from glass to glass by 0.6 to 1.2 V, depending on the layer, so only the mean of many is a prediction. A state's shares are as our DFT code divides it among the atoms, and another division would give other shares.", "caution": "Some of these results are doubtful; see the notes after them.", "zero_of_the_shifts": "The blank only adds HfO₂ to HfO₂, which should shift nothing, yet its vacuum step lies 0.26 ± 0.05 V from that of the stack with no layer, for an unknown cause. So the zero of these shifts is unsure by about that much, and those from the blank were mostly more negative than the measured ones.", "threshold_shift_of_all_cells_V": {"mean": -0.584, "standard_error": 0.072, "cells": 128, "mean_from_the_stack_with_no_layer": -0.319}, "r2SCAN": {"vacuum_step_hafnia_less_silica_eV": -1.126, "slab_gap_eV": 4.262, "highest_filled_state_shares": {"Si": 0.0, "O": 0.95, "Hf": 0.04, "Nd": 0.0, "Dy": 0.0}, "lowest_empty_state_shares": {"Si": 0.02, "O": 0.46, "Hf": 0.04, "Nd": 0.4, "Dy": 0.08}, "threshold_shift_V": -0.501, "largest_force_left_eV_per_angstrom": 0.117, "dopants": {"Dy": {"effective_coordination_number": 5.65, "oxygen_bond_angstrom": 2.273, "share_of_its_oxygens_on_Si": 0.08, "share_of_its_oxygens_on_Hf": 0.85}, "Nd": {"effective_coordination_number": 4.95, "oxygen_bond_angstrom": 2.364, "share_of_its_oxygens_on_Si": 0.62, "share_of_its_oxygens_on_Hf": 0.42}}, "Si_O_Si_bridges": 42, "oxygens_on_one_Si": 13, "O_O_bonds": 0}, "structure_from_the_learned_potentials": {"cell_angstrom": [10.5, 10.5, 29.0], "elements": "Si Si O O Si O O Si O Si Si Si O O O O Si Si O O O O Si O O O O O Si O Si O O O O O Si O Si O Si O O O O O O O O O Si O Si Si Si Si O Si O O O O O Si Si O O O O O O Si O O O O O O Hf O O O O O Hf O O Hf O Hf O O Hf O O O Hf Hf O Hf Hf O O Hf O O O O Hf Hf O Hf Hf Hf O O O O Hf O O O O O O O Hf O Hf Hf O O Hf O O O O Hf Hf Hf O Hf O O O O O O Nd O Nd O O O Nd Nd O O O Nd Dy Nd Dy O", "tags": "10011110111001011101001010100101101010011100011111101000111000010011101011221221211222222111112112122221121222212121111222111111212221212121112211111111111111111111", "positions_angstrom": [[9.295, 4.494, 12.807], [10.06, 7.42, 6.185], [2.42, 7.739, 7.323], [3.782, 7.974, 9.572], [8.843, 1.404, 12.31], [0.617, 3.577, 9.311], [4.477, 6.37, 11.491], [6.4, 3.985, 6.731], [5.884, 0.126, 10.591], [3.842, 0.62, 14.052], [5.658, 5.802, 16.245], [7.18, 6.887, 5.878], [9.618, 8.591, 7.237], [5.217, 0.573, 13.056], [2.889, 2.609, 8.247], [0.886, 9.084, 9.553], [1.554, 1.353, 12.17], [7.512, 4.014, 9.524], [6.654, 5.325, 5.789], [1.991, 2.843, 12.536], [2.307, 5.9, 5.528], [6.117, 7.909, 5.148], [4.993, 4.86, 11.079], [0.992, 3.598, 6.721], [4.08, 4.236, 9.915], [8.722, 7.001, 5.319], [0.562, 6.307, 9.76], [6.251, 1.048, 8.295], [8.091, 9.01, 7.601], [5.075, 4.019, 12.44], [3.432, 8.661, 8.173], [1.782, 0.806, 10.607], [10.448, 1.161, 12.551], [0.709, 1.144, 8.169], [6.465, 5.042, 10.345], [4.889, 4.062, 7.301], [10.499, 4.822, 10.145], [2.571, 5.163, 8.002], [4.986, 8.916, 5.773], [2.029, 7.607, 11.474], [1.517, 0.054, 9.164], [9.843, 7.957, 11.373], [0.806, 8.001, 5.281], [0.138, 6.085, 6.946], [6.625, 2.439, 6.15], [5.335, 5.845, 17.913], [7.282, 2.494, 9.91], [1.726, 6.375, 14.579], [8.384, 0.669, 10.948], [8.879, 4.844, 9.896], [3.597, 7.699, 11.133], [2.778, 10.134, 8.166], [0.684, 7.77, 10.534], [1.266, 2.675, 8.056], [3.678, 4.028, 8.367], [6.469, 0.862, 6.67], [5.132, 0.702, 19.897], [5.559, 9.892, 11.958], [0.067, 4.691, 11.775], [7.447, 4.266, 7.93], [7.717, 10.283, 6.614], [4.834, 8.659, 7.379], [3.55, 8.438, 5.086], [7.159, 0.717, 9.708], [1.484, 5.181, 6.776], [7.299, 7.582, 7.364], [2.466, 0.402, 13.191], [7.821, 9.613, 9.102], [8.271, 9.053, 18.097], [5.354, 0.035, 5.745], [4.233, 8.95, 11.924], [2.321, 7.546, 5.708], [2.644, 0.697, 20.212], [0.563, 0.566, 16.452], [3.713, 4.238, 23.863], [6.158, 7.732, 23.91], [7.936, 0.687, 20.131], [6.478, 5.98, 22.098], [7.595, 0.732, 22.378], [2.642, 6.068, 18.198], [3.757, 5.977, 21.902], [2.668, 2.48, 18.277], [5.19, 4.275, 19.936], [9.012, 9.48, 21.901], [7.595, 4.231, 22.384], [8.966, 7.732, 23.859], [3.712, 0.733, 23.853], [2.346, 7.729, 22.38], [6.153, 0.728, 23.903], [1.385, 4.24, 18.409], [5.166, 7.619, 19.853], [2.724, 9.417, 18.224], [9.258, 9.463, 19.892], [7.872, 5.947, 18.289], [8.96, 0.734, 23.855], [4.324, 5.72, 15.344], [1.343, 7.701, 18.664], [10.26, 5.98, 23.487], [10.383, 7.659, 20.095], [2.346, 4.231, 22.384], [5.011, 9.478, 23.482], [6.477, 2.482, 22.096], [1.232, 9.481, 22.1], [9.799, 9.488, 16.636], [5.48, 2.54, 18.132], [6.157, 4.227, 23.914], [10.446, 0.794, 20.032], [9.005, 2.485, 21.902], [5.009, 5.979, 23.49], [2.343, 0.732, 22.383], [3.756, 2.488, 21.904], [9.244, 5.954, 19.774], [7.598, 7.73, 22.384], [4.092, 2.459, 19.722], [1.227, 5.98, 22.093], [10.422, 4.259, 19.922], [2.653, 7.703, 20.256], [7.827, 7.765, 20.236], [9.302, 2.507, 19.794], [8.964, 4.238, 23.86], [3.759, 9.478, 21.898], [1.226, 2.481, 22.093], [8.131, 2.682, 18.08], [0.229, 9.49, 18.478], [2.633, 4.282, 20.175], [0.085, 6.024, 18.106], [1.413, 0.775, 18.566], [6.31, 7.316, 16.164], [10.259, 9.48, 23.489], [3.973, 5.93, 19.767], [0.908, 7.728, 23.91], [0.902, 0.732, 23.912], [5.008, 2.481, 23.489], [6.583, 4.459, 16.119], [0.907, 4.228, 23.91], [7.869, 4.179, 20.219], [3.716, 7.731, 23.852], [4.106, 9.468, 19.708], [10.257, 2.481, 23.487], [6.667, 4.158, 18.471], [1.068, 4.174, 16.345], [6.657, 7.678, 18.447], [6.482, 9.479, 22.09], [9.006, 5.982, 21.901], [4.14, 9.844, 15.004], [4.077, 2.119, 14.654], [7.938, 1.011, 13.617], [8.239, 0.367, 16.265], [3.098, 7.853, 15.671], [0.182, 2.482, 18.211], [6.244, 2.878, 13.949], [5.562, 9.366, 18.068], [9.82, 4.34, 14.342], [8.541, 3.068, 12.384], [7.812, 7.265, 11.112], [7.063, 9.306, 14.833], [9.049, 8.212, 15.293], [6.728, 8.897, 12.511], [0.946, 8.03, 16.577], [2.514, 4.217, 14.298], [10.426, 6.204, 15.721], [9.74, 2.401, 16.073], [6.721, 0.738, 18.278], [8.202, 5.677, 12.705]]}, "structure_after_r2SCAN": {"cell_angstrom": [10.5, 10.5, 29.0], "elements": "Si Si O O Si O O Si O Si Si Si O O O O Si Si O O O O Si O O O O O Si O Si O O O O O Si O Si O Si O O O O O O O O O Si O Si Si Si Si O Si O O O O O Si Si O O O O O O Si O O O O O O Hf O O O O O Hf O O Hf O Hf O O Hf O O O Hf Hf O Hf Hf O O Hf O O O O Hf Hf O Hf Hf Hf O O O O Hf O O O O O O O Hf O Hf Hf O O Hf O O O O Hf Hf Hf O Hf O O O O O O Nd O Nd O O O Nd Nd O O O Nd Dy Nd Dy O", "tags": "10011110111001011101001010100101101010011100011111101000111000010011101011221221211222222111112112122221121222212121111222111111212221212121112211111111111111111111", "positions_angstrom": [[9.318, 4.417, 12.74], [10.06, 7.42, 6.185], [2.42, 7.739, 7.323], [3.803, 7.934, 9.545], [8.942, 1.362, 12.166], [0.596, 3.566, 9.29], [4.414, 6.298, 11.483], [6.4, 3.985, 6.731], [5.967, 0.085, 10.588], [3.926, 0.535, 13.973], [6.196, 5.571, 15.738], [7.18, 6.887, 5.878], [9.618, 8.591, 7.237], [5.303, 0.479, 12.986], [2.889, 2.609, 8.247], [0.855, 9.061, 9.487], [1.642, 1.337, 12.081], [7.504, 4.011, 9.52], [6.654, 5.325, 5.789], [2.093, 2.835, 12.308], [2.307, 5.9, 5.528], [6.117, 7.909, 5.148], [5.008, 4.828, 11.056], [0.992, 3.598, 6.721], [4.094, 4.206, 9.9], [8.722, 7.001, 5.319], [0.576, 6.297, 9.713], [6.251, 1.048, 8.295], [8.091, 9.01, 7.601], [5.116, 3.936, 12.375], [3.432, 8.661, 8.173], [1.8, 0.746, 10.555], [10.533, 1.172, 12.54], [0.709, 1.144, 8.169], [6.469, 5.072, 10.318], [4.889, 4.062, 7.301], [10.502, 4.827, 10.107], [2.571, 5.163, 8.002], [4.986, 8.916, 5.773], [2.018, 7.645, 11.418], [1.495, 0.026, 9.127], [9.827, 7.925, 11.314], [0.806, 8.001, 5.281], [0.138, 6.085, 6.946], [6.625, 2.439, 6.15], [5.941, 5.58, 17.406], [7.21, 2.512, 9.929], [2.179, 6.18, 14.13], [8.554, 0.72, 10.743], [8.872, 4.858, 9.868], [3.59, 7.661, 11.104], [2.778, 10.134, 8.166], [0.67, 7.764, 10.485], [1.266, 2.675, 8.056], [3.678, 4.028, 8.367], [6.469, 0.862, 6.67], [5.764, 0.382, 19.319], [5.642, 9.788, 11.92], [0.078, 4.659, 11.718], [7.447, 4.266, 7.93], [7.717, 10.283, 6.614], [4.834, 8.659, 7.379], [3.55, 8.438, 5.086], [7.189, 0.698, 9.675], [1.484, 5.181, 6.776], [7.299, 7.582, 7.364], [2.543, 0.411, 13.104], [7.81, 9.591, 9.083], [8.923, 8.726, 17.549], [5.354, 0.035, 5.745], [4.296, 8.871, 11.899], [2.321, 7.546, 5.708], [3.278, 0.337, 19.614], [1.21, 0.31, 15.947], [4.348, 3.901, 23.293], [6.793, 7.396, 23.341], [8.56, 0.377, 19.572], [7.113, 5.644, 21.529], [8.23, 0.396, 21.809], [3.252, 5.774, 17.628], [4.392, 5.64, 21.332], [3.285, 2.185, 17.728], [5.807, 3.954, 19.37], [9.647, 9.143, 21.332], [8.23, 3.895, 21.815], [9.601, 7.396, 23.29], [4.347, 0.396, 23.284], [2.982, 7.393, 21.81], [6.788, 0.391, 23.334], [1.988, 3.944, 17.865], [5.791, 7.326, 19.304], [3.382, 8.966, 17.639], [9.892, 9.164, 19.338], [8.492, 5.622, 17.699], [9.595, 0.398, 23.285], [4.832, 5.59, 14.905], [1.945, 7.391, 18.171], [10.895, 5.643, 22.918], [10.99, 7.352, 19.576], [2.982, 3.895, 21.815], [5.646, 9.141, 22.912], [7.112, 2.146, 21.526], [1.867, 9.144, 21.531], [10.465, 9.24, 16.121], [6.101, 2.219, 17.559], [6.792, 3.891, 23.344], [11.065, 0.517, 19.478], [9.64, 2.149, 21.332], [5.644, 5.642, 22.92], [2.978, 0.396, 21.813], [4.391, 2.152, 21.334], [9.847, 5.643, 19.218], [8.233, 7.393, 21.814], [4.716, 2.138, 19.149], [1.862, 5.643, 21.523], [11.039, 3.952, 19.392], [3.283, 7.362, 19.716], [8.452, 7.425, 19.672], [9.917, 2.214, 19.235], [9.599, 3.901, 23.29], [4.394, 9.141, 21.328], [1.861, 2.144, 21.523], [8.75, 2.414, 17.488], [0.889, 9.213, 17.982], [3.257, 3.974, 19.606], [0.698, 5.717, 17.604], [2.014, 0.512, 17.985], [6.939, 7.031, 15.661], [10.894, 9.143, 22.92], [4.588, 5.624, 19.199], [1.543, 7.391, 23.34], [1.538, 0.396, 23.342], [5.644, 2.144, 22.919], [7.0, 4.155, 15.585], [1.542, 3.892, 23.34], [8.479, 3.86, 19.65], [4.351, 7.394, 23.283], [4.732, 9.149, 19.129], [10.892, 2.144, 22.917], [7.263, 3.856, 17.907], [1.602, 3.9, 15.811], [7.288, 7.374, 17.914], [7.118, 9.142, 21.521], [9.641, 5.646, 21.332], [4.166, 9.736, 14.864], [4.233, 2.03, 14.55], [7.997, 0.854, 13.388], [8.905, 0.113, 15.814], [3.58, 7.612, 15.298], [0.795, 2.199, 17.674], [6.396, 2.625, 13.75], [6.23, 9.063, 17.464], [9.886, 4.182, 14.232], [8.569, 3.002, 12.286], [7.843, 7.12, 11.052], [7.686, 9.028, 14.555], [9.644, 8.002, 14.777], [6.818, 8.757, 12.384], [1.468, 7.746, 16.121], [3.052, 4.103, 13.916], [10.918, 5.951, 15.287], [10.301, 2.156, 15.582], [7.366, 0.44, 17.739], [8.237, 5.604, 12.653]]}, "notes_on_the_results": {"known_limit": "Where our DFT code holds a lanthanide's 4f shell in the core, it uses pslibrary's PAW files with an added f projector. That projector was set by agreement with VASP, so a repeat in VASP isn't wholly independent. "}, "run_times": ["melt and quench of 2 cells with the learned potential PET-MAD, 64 runs (164 atoms): 2,217 to 6,336 s each on 4 vCPUs (AMD EPYC, Intel Xeon).", "r²SCAN relaxation in our DFT code, 128 runs (164 atoms): 153 to 1,060 s each on 16 vCPUs (AMD EPYC, Intel Xeon).", "HSE06 single point in our DFT code, 4 runs (164 atoms): 430 to 1,171 s each on 16 vCPUs (AMD EPYC, Intel Xeon)."]}